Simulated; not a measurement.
{"title": "Selective deposition: HfCp(NMe₂)₃ [(cyclopentadienyl)tris(dimethylamido)hafnium] on a layer of the inhibitor EtI [iodoethane] on bare W(110)", "layer": {"each_molecule_binds_by": "EtI → C₂H₄* + I* + ½ H₂", "molecules_in_the_full_cell": 4, "molecules_per_nm2": 2.7, "note": "The layer is taken as given here, whether or not it would form and last at a process's temperature."}, "notation": "A star marks what is bound to the surface, and an inhibitor's group is written as its formula in square brackets.", "series": [{"series": "Selective deposition: HfCp(NMe₂)₃ [(cyclopentadienyl)tris(dimethylamido)hafnium] on a layer of EtI [iodoethane] on each surface", "what_changes": "the surface"}, {"series": "Selective deposition: each precursor on a layer of EtI [iodoethane] on bare W(110)", "what_changes": "the precursor"}, {"series": "Selective deposition: HfCp(NMe₂)₃ [(cyclopentadienyl)tris(dimethylamido)hafnium] on a layer of each inhibitor on bare W(110)", "what_changes": "the inhibitor"}], "method": {"slab": "The slab was cut from the bulk crystal, with 4 atomic layers. The lowest 2 are held at the bulk's places. Its pattern was then repeated in a wider cell. Learned potentials proposed the layer's packing. For this record DFT relaxed all but the 42 held atoms of the slab's 112 (W₈₄C₈H₁₆I₄), in a periodic cell of 12.94 by 12.94 Å at 118° (1.48 nm²) that is 30 Å high. Those atoms and that height are the full layer's.", "dft": "Plane-wave PAW DFT, with a cutoff of 510 eV (around which the plane waves fade out), a 2×2 mesh of k-points shifted from Γ by 0.5 and 0.5 of a step, Gaussian smearing of 0.2 eV and a dipole correction. Each gas is one molecule in a box, at the same cutoff. Structures were converged on r²SCAN+rVV10's own forces, to 0.05 eV/Å, or at worst 0.1, unless a doubt says otherwise, by our optimiser, in which a learned potential only chooses the next point. Each energy is then a single point with a search for lower electronic states, magnetic ones included. The values in optB88-vdW and rev-vdW-DF2 are such single points on r²SCAN+rVV10's structures, and not those methods' own minima or saddles.", "search": "The structures were proposed by the potential PET-MAD (PET-MAD-S 1.6, learned from r²SCAN without spin), with D3(BJ) added. For binding, the whole precursor was dropped on the layer from up to 32 starts, and the lowest were briefly annealed with the layer. A reaction's own start counts as bound too, unless the potential's way in to it has a hump that would hinder it. A lower start behind such a hump is noted, or listed as a reaction if it binds by over 1.8 eV. Each search's energies count from the lowest, in DFT, of a few forms of the layer alone, among them any lower one that it had itself made. These reactions were searched, unless a note says otherwise: the sort that is fastest on the clean face and up to two others, at the roomiest places that the layer leaves, and the likeliest of a few sorts of attack on the inhibitor. For each, the precursor was lowered into the layer from up to 32 starts, held with its bonds half made, and annealed. The lowest structures were climbed to saddles, or scanned along those bonds. Where the top was low, the precursor was also drawn back out by stages, to look for a higher point on its way in. DFT then converged the best path's top and its products, but didn't follow the path between them. A saddle has a negative curvature in DFT along the reacting bonds, and may have soft unstable motions besides. Where none was reached, the top is a structure that springs held, without the springs' energy, which can lie above or below the true saddle. Where the way in has a top too, the values are for the one whose free energy at 500 K is estimated to be higher, and each rate takes whichever is higher by its own method and temperature. A second learned potential also annealed some of the best structures, and its structure is used where DFT found that clearly lower. A lower pose or path, or another reaction altogether, may exist.", "states": "All of these are r²SCAN+rVV10's, unless a key names another method. An atom's number is its place in the cell, and a bonded neighbour is any atom within about 1.3 times the sum of the covalent radii, which at a saddle can be a mere contact. Energies count from the surface before the step, with any arriving gas far away. The dipole is the whole cell's, and is positive where its positive end is on top. The room above a site is the mean distance to the inhibitors' nearest heavy atom from points 1.5, 3 and 4.5 Å above it, each counted up to 6 Å. Positions are those of the precursor and the atoms that hold it, with the vacuum along +z.", "rates": "Rates are by transition-state theory, from each named method's energies on r²SCAN+rVV10's structures, with a value for each temperature. The spread is the range of the methods' logarithms. rev-vdW-DF2 and optB88-vdW are close kin, so their agreement shows little. Gases are ideal, with their translation, rigid rotation, symmetry number and spin. Estimated vibrations come from a rule of ours, which turns a gas's rigid motions into soft vibrations and is fitted to calculated ones, so their prefactors are only typical ones. On 919 calculated states, most of them outside that fit, it misses the free energy's thermal part by 12% on average (about 13-fold in a rate at 280 °C), and by far more with bulky ligands, so it's shifted to match a like calculated state where there is one. For a bulky precursor that is bonded or reacting on an insulator's layer, that shift instead comes from fits of ours to how tightly its structure is held, made on about 4,000 calculated states. With each face left out in turn, they miss those states' thermal part by 5% on average (about threefold in a rate at 250 °C). They're less sure in the most crowded states, and at a top that is no saddle. On a conductor's layer the same fits are used, and are less sure, since they were made on insulators. They're corrected there by half of their mean miss on the clean face, for that precursor or else for others. Every site is taken to cover 0.2 nm², to match the calculated one, to ignore its neighbours and to trap each molecule that strikes it while it's empty. Desorption follows from that by detailed balance. “At once” marks a constant over kT/h, about 10¹³ s⁻¹, where this theory fails and no spread is given. A reaction's rate is how fast an unreacted site is converted for good, if that were its only reaction. A product can fall back until its by-product leaves, or until a further step uses it up, which is assumed to take a second. Only the time that a site spends unreacted is counted, so a rate can exceed that step's. An H atom that splits off an arriving molecule on a metal is assumed not to return. The rate includes the wait for a molecule, so it can't exceed the collisions, and methods that all reach that limit may still differ on the barrier. Tunnelling, other conformers and a weakly bound molecule's free gliding are left out, so the spread isn't the whole error. These are single steps on an ideal face, and not rates of growth."}, "known_errors": ["This method's transition states missed our check against measurements: r²SCAN+rVV10 put 18 of 19, mostly of small molecules on silicon and metals, lower against the gas than experiments do, and was off by 0.38 eV on average (76% of their mean size, or 3.7 decades in a rate at 250 °C), and rev-vdW-DF2 by 0.30 eV (59%). A second check judged r²SCAN+rVV10's mean errors by pass marks that we fixed beforehand. Its measurements are mostly of small molecules, and its desorptions mostly of weakly bound ones, near 200 K. The 55 free-energy barriers to desorption from metals were 22% off, mostly too high, which passes, but is no better than guessing one value for all (rev-vdW-DF2 was 30% off, mostly too low, and misses). Without Au and Ag r²SCAN+rVV10's error is 32%, which would miss. The 31 on bare oxides and graphite were 18% off, which passes (rev-vdW-DF2 was 29% off, and misses). The 20 prefactors of desorption were 1.5 decades off, mostly too high, which only just passes, but is no better than guessing one value for all. The 16 free-energy barriers to a first reaction on metals were 26% off, mostly too low, which misses (rev-vdW-DF2 was 26% off, mostly too low, and misses). The 14 free-energy barriers to a layer's decomposition on metals were 51% off, mostly too high, which misses, and is no better than guessing one value for all (rev-vdW-DF2 was 50% off, and misses). The worst was four times too high, in a perfect layer that left its fragments no free site, and 3 more layers gave no value. The 10 chances that a precursor reacts at a collision were 4.2 decades off, too high in 8, which misses, and is no better than guessing one value for all (rev-vdW-DF2 was 4.0 decades off, too high in 8, and misses). About half of those references are our estimates from the dose that saturates a face, whereas the calculation is for its best site. The 12 chances that H₂ or CH₄ reacts at a collision with a metal were 1.6 decades off, too high in 12, which passes (rev-vdW-DF2 was 1.0 decades off, too high in 10, and passes). The 43 full layers' densities were 27% off, which misses. On metals the outcome was right for 42 of 43 molecules that react on heating, and 18 of 27 that leave whole, which misses. Another 5 of its slowest cases hadn't ended. No rate was checked for a precursor of Mo, Ru or Hf, on a native oxide, or for any precursor on a layer.", "The layer is one packing in a small periodic cell, on an ideal slab, and a missing molecule repeats in every cell. A real layer has a range of gaps, and boundaries and dirt, and can spread aside to make room. A co-reactant can also change it, as by hydrolysing a silane's remaining ligands. So these numbers don't say whether a real film grows. No barrier in a layer has been checked against a measurement.", "Forty cases on layers were searched again, from another seed and with twice the effort. In r²SCAN+rVV10, 76 bound states moved by 0.06 eV on average (5% of the binding), and three were lower by 0.2 to 0.9 eV. 126 reactions' tops moved by 0.15 eV (13% of their mean distance from the gas's level): 12 were lower by 0.2 to 1.3 eV, and 14 higher by 0.2 to 1.0. So the fastest rate at 250 °C moved over a hundredfold on 17 of 75 faces. Both searches share their potentials and their rules for sites, and can miss the same path.", "Outside the rates, energies are electronic ones, extrapolated to no smearing, with no zero-point, thermal or entropy terms and no spin–orbit coupling. They hold for this slab and coverage, and the slab's size wasn't varied for this case.", "These are calculated steps on ideal slabs, and no forecast of whether or where a film grows, even where the methods agree. A rule that we built on such steps called 22 of 50 published cases of selective deposition rightly (44%), where always saying “no selectivity” gets 25."], "on_the_full_layer": {"the_layer_alone": {"room_above_the_roomiest_site_Å": 2.4, "work_function_eV": 3.75, "dipole_e_Å": 1.07}, "binding": {"value": {"quantity": "adsorption energy of the whole precursor, which is negative where it binds", "eV": {"r²SCAN+rVV10": -0.77, "optB88-vdW": -0.92, "rev-vdW-DF2": -0.65}, "agreement": "The slab's 3 methods with dispersion agree on the sign, and span 0.27 eV, or 35% of r²SCAN+rVV10's value."}, "held_by": "no bond or hydrogen bond, going by distances", "shortest_distances_Å": {"its H to an inhibitor's I": 3.03}, "height_of_its_Hf_above_the_undisturbed_layer's_highest_heavy_atom_Å": 4.0, "bader_charge_of_the_bound_molecule_e": -0.02}, "reactions": [{"sort": "scission of one of its C–H bonds", "equation": "HfCp(NMe₂)₃ → C₁₁H₂₂HfN₃* + H*, by C–H scission", "outcome": "DFT converged a saddle.", "doubts": ["Some of these results are doubtful; see the notes after them."], "values": [{"quantity": "energy of the saddle, from the layer and the gas apart", "eV": {"r²SCAN+rVV10": 0.08, "optB88-vdW": -0.07, "rev-vdW-DF2": 0.2}, "agreement": "The slab's 3 methods with dispersion disagree on the sign, and span 0.27 eV, about a value near zero."}, {"quantity": "barrier, from the bound precursor to the saddle", "eV": {"r²SCAN+rVV10": 0.85, "optB88-vdW": 0.84, "rev-vdW-DF2": 0.85}, "agreement": "The slab's 3 methods with dispersion span 0.01 eV, or 1% of r²SCAN+rVV10's value."}, {"quantity": "that top less the same reaction's on the clean face, each from its own reactants apart, in its own cell and at its own best site, which needn't be the same one", "eV": {"r²SCAN+rVV10": 4.03, "optB88-vdW": 2.9, "rev-vdW-DF2": 3.53}, "agreement": "The slab's 3 methods with dispersion agree on the sign, and span 1.13 eV, or 28% of r²SCAN+rVV10's value."}, {"quantity": "reaction energy with all the products on the surface, from the layer and the gas apart", "eV": {"r²SCAN+rVV10": -0.35, "optB88-vdW": -0.45, "rev-vdW-DF2": -0.2}, "agreement": "The slab's 3 methods with dispersion agree on the sign, and span 0.25 eV, or 71% of r²SCAN+rVV10's value."}], "states": [{"state": "the reaction's top", "energy_eV": 0.08, "lengths_Å": {"C135–H141": 2.19, "H141–W68": 1.84, "C135–W68": 3.3}, "height_of_its_Hf_above_the_undisturbed_layer's_highest_heavy_atom_Å": 3.4, "bonded_neighbours_Å": {"W68": "H141 1.84, 10 W at 2.68 to 3.16", "C135": "H140 1.09, H139 1.09, N134 1.31", "H141": "W68 1.84, W73 1.94"}, "bader_charges_e": {"W68": 0.18, "C135": 0.57, "H141": -0.44}, "work_function_eV": 2.73, "dipole_e_Å": 1.9}, {"state": "the products on the surface", "energy_eV": -0.35, "lengths_Å": {"C135–H141": 3.11, "H141–W68": 2.03, "C135–W68": 4.63}, "height_of_its_Hf_above_the_undisturbed_layer's_highest_heavy_atom_Å": 4.0, "bonded_neighbours_Å": {"W68": "H141 2.03, 10 W at 2.70 to 3.19, I105 2.92", "C135": "H140 1.09, H139 1.09, N134 1.30", "H141": "W73 1.89, W68 2.03, W72 2.08"}, "bader_charges_e": {"W68": 0.21, "C135": 0.61, "H141": -0.49}, "work_function_eV": 2.48, "dipole_e_Å": 2.11}], "positions_Å": {"the reaction's top": "W68 5.02 2.22 12.66; W73 7.54 3.32 12.79; Hf113 6.37 3.35 18.60; C114 6.09 2.52 20.94; C115 6.99 1.64 20.28; C116 6.27 0.96 19.27; C117 4.92 1.41 19.31; C118 4.81 2.37 20.34; H119 6.34 3.19 21.75; H120 8.04 1.53 20.50; H121 6.66 0.23 18.58; H122 4.13 1.08 18.66; H123 3.92 2.91 20.61; C124 9.19 2.29 17.88; N125 8.33 3.45 18.06; C126 9.13 4.66 18.05; H127 9.82 2.41 16.99; H128 8.61 1.38 17.74; H129 9.86 2.15 18.73; H130 9.92 4.62 18.82; H131 8.53 5.55 18.24; H132 9.63 4.80 17.08; C133 3.78 3.38 16.81; N134 5.21 3.11 16.78; C135 5.65 2.25 15.89; H136 3.19 2.47 16.63; H137 3.52 4.10 16.02; H138 3.50 3.82 17.77; H139 4.97 1.62 15.33; H140 6.71 2.03 15.84; H141 5.97 3.15 13.92; C142 5.96 6.08 18.16; N143 5.76 5.14 19.26; C144 5.13 5.78 20.39; H145 5.00 6.48 17.79; H146 6.44 5.60 17.30; H147 6.60 6.92 18.44; H148 4.97 5.06 21.20; H149 5.74 6.60 20.78; H150 4.15 6.20 20.12"}, "notes_on_the_results": {"doubts": ["Its saddle wasn't followed down to the reactants and the products.", "Its product has a HfC₁₁H₂₂N₃ with no bond to the face or the layer. Whether that would stay wasn't calculated.", "The search moved inhibitors by up to 1.6 Å across the face, and the energies include that. No barrier to those moves was calculated, so the layer may block more than this shows."]}}, {"sort": "scission of its Hf–NMe₂ bond", "equation": "HfCp(NMe₂)₃ → Hf(C₅H₅)(NMe₂)₂* + NMe₂*"}, {"sort": "an attack at the I that anchors the inhibitor, with a ligand going to the face's W", "equation": "[I]* + HfCp(NMe₂)₃ → NMe₂* + [I]Hf(C₅H₅)(NMe₂)₂", "outcome": "DFT converged a saddle, which in the learned potential leads from the whole precursor to the products. On the way in between the inhibitors, the potential found no hump that lay above both its own top of the reaction and a level 1.1 eV under the gas.", "values": [{"quantity": "energy of the saddle, from the layer and the gas apart", "eV": {"r²SCAN+rVV10": 1.05, "optB88-vdW": 0.95, "rev-vdW-DF2": 1.22}, "agreement": "The slab's 3 methods with dispersion agree on the sign, and span 0.27 eV, or 26% of r²SCAN+rVV10's value."}, {"quantity": "barrier, from the bound precursor to the saddle", "eV": {"r²SCAN+rVV10": 1.82, "optB88-vdW": 1.87, "rev-vdW-DF2": 1.87}, "agreement": "The slab's 3 methods with dispersion span 0.05 eV, or 3% of r²SCAN+rVV10's value."}, {"quantity": "reaction energy with all the products on the surface, from the layer and the gas apart", "eV": {"r²SCAN+rVV10": -0.13, "optB88-vdW": -0.37, "rev-vdW-DF2": -0.01}, "agreement": "The slab's 3 methods with dispersion agree on the sign, and span 0.36 eV, or 277% of r²SCAN+rVV10's value."}, {"quantity": "reaction energy with its last product in the gas, from the layer and the gas apart", "eV": {"r²SCAN+rVV10": 0.31, "optB88-vdW": 0.21, "rev-vdW-DF2": 0.32}, "agreement": "The slab's 3 methods with dispersion agree on the sign, and span 0.11 eV, or 35% of r²SCAN+rVV10's value."}], "states": [{"state": "the reaction's top", "energy_eV": 1.05, "lengths_Å": {"Hf113–I98": 3.18, "Hf113–N125": 2.74, "N125–W66": 2.28}, "height_of_its_Hf_above_the_undisturbed_layer's_highest_heavy_atom_Å": 2.4, "bonded_neighbours_Å": {"W66": "N125 2.28, 10 W at 2.70 to 3.29", "I98": "W72 2.84, W67 2.86, Hf113 3.18", "Hf113": "N134 2.05, N143 2.08, N125 2.74, H129 2.07, H130 2.24, C118 2.49, C117 2.50, C114 2.52, C116 2.54, C115 2.56, C124 2.67, I98 3.18", "N125": "C124 1.45, C126 1.46, W66 2.28, Hf113 2.74"}, "bader_charges_e": {"W66": 0.34, "I98": -0.47, "Hf113": 2.28, "N125": -1.17}, "work_function_eV": 3.27, "dipole_e_Å": 1.46}, {"state": "the products on the surface", "energy_eV": -0.13, "lengths_Å": {"Hf113–I98": 2.82, "Hf113–N125": 5.49, "N125–W66": 2.02}, "height_of_its_Hf_above_the_undisturbed_layer's_highest_heavy_atom_Å": 2.9, "bonded_neighbours_Å": {"W66": "N125 2.02, 10 W at 2.72 to 3.31", "I98": "Hf113 2.82, W72 2.98", "Hf113": "N143 2.02, N134 2.02, C118 2.47, C117 2.49, C114 2.50, C115 2.55, C116 2.55, I98 2.82", "N125": "C126 1.45, C124 1.46, W66 2.02"}, "bader_charges_e": {"W66": 0.47, "I98": -0.55, "Hf113": 2.24, "N125": -1.15}, "work_function_eV": 2.92, "dipole_e_Å": 1.75}, {"state": "the surface without what leaves", "energy_eV": 0.31, "lengths_Å": {"N125–W66": 2.02}, "bonded_neighbours_Å": {"W66": "N125 2.02, 10 W at 2.69 to 3.24", "N125": "C124 1.44, C126 1.45, W66 2.02"}, "bader_charges_e": {"W66": 0.45, "N125": -1.16}, "work_function_eV": 3.74, "dipole_e_Å": 1.07}]}], "not_searched": ["The clean face's reaction HfCp(NMe₂)₃ → Hf(NMe₂)₃* + C₅H₅* wasn't searched here."], "rates": {"celsius": [150, 250, 350], "gas_pressure_Pa": 10, "log10_collisions_with_a_site_per_second": [4.1, 4.1, 4.0], "the_whole_molecule": {"vibrations": "estimated", "entropy_of_adsorption_J_per_mol_K_at_250_C_and_1_bar": -215, "desorption": {"log10_prefactor_per_second_at_250_C": 19.1, "arrhenius_activation_energy_eV_at_250_C": {"r²SCAN+rVV10": 0.66, "optB88-vdW": 0.8}, "log10_rate_constant_per_second": {"r²SCAN+rVV10": [11.3, 12.8, "at once"], "rev-vdW-DF2": [12.7, "at once", "at once"], "optB88-vdW": [9.5, 11.4, 12.6], "spread": [3.2, null, null]}}, "log10_share_of_sites_taken_if_it_did_not_react": {"r²SCAN+rVV10": [-7.2, -8.7, -9.8], "rev-vdW-DF2": [-8.6, -9.9, -10.7], "optB88-vdW": [-5.4, -7.3, -8.6], "spread": [3.2, 2.6, 2.1]}}, "reactions": [{"equation": "HfCp(NMe₂)₃ → C₁₁H₂₂HfN₃* + H*, by C–H scission", "note": "By r²SCAN+rVV10 at 150 °C its H could return within a second, so its rate holds only if that H is carried off.", "vibrations": "estimated", "over_its_transition_state_from_the_bound_molecule": {"log10_prefactor_per_second_at_250_C": 12.6, "arrhenius_activation_energy_eV_at_250_C": {"r²SCAN+rVV10": 0.65, "rev-vdW-DF2": 0.65, "optB88-vdW": 0.65}, "log10_rate_constant_per_second": {"r²SCAN+rVV10": [4.8, 6.3, 7.3], "rev-vdW-DF2": [4.8, 6.3, 7.3], "optB88-vdW": [4.9, 6.3, 7.4], "spread": [0.1, 0.0, 0.1]}}, "log10_reverse_rate_constant_per_second": {"r²SCAN+rVV10": [7.2, 8.3, 9.0], "rev-vdW-DF2": [7.7, 8.6, 9.3], "optB88-vdW": [7.9, 8.8, 9.5], "spread": [0.7, 0.5, 0.5]}, "log10_chance_that_a_colliding_molecule_reacts_before_it_leaves": {"r²SCAN+rVV10": [-6.5, -6.5, -6.5], "rev-vdW-DF2": [-7.9, -7.6, -7.4], "optB88-vdW": [-4.6, -5.0, -5.3], "spread": [3.3, 2.6, 2.1]}, "log10_rate_per_site_per_second_if_it_were_the_only_reaction": {"r²SCAN+rVV10": [-2.3, -2.4, -2.4], "rev-vdW-DF2": [-3.7, -3.6, -3.4], "optB88-vdW": [-0.5, -1.0, -1.2], "spread": [3.2, 2.6, 2.2]}}, {"equation": "HfCp(NMe₂)₃ → Hf(C₅H₅)(NMe₂)₂* + NMe₂*"}, {"equation": "[I]* + HfCp(NMe₂)₃ → NMe₂* + [I]Hf(C₅H₅)(NMe₂)₂, where the inhibitor's group is in square brackets", "vibrations": "estimated", "over_its_transition_state_from_the_bound_molecule": {"log10_prefactor_per_second_at_250_C": 10.0, "log10_rate_constant_per_second": {"r²SCAN+rVV10": [-10.7, -6.8, -4.1], "rev-vdW-DF2": [-11.4, -7.3, -4.6], "optB88-vdW": [-11.4, -7.3, -4.5], "spread": [0.7, 0.5, 0.5]}}, "log10_rate_per_site_per_second_if_it_were_the_only_reaction": {"r²SCAN+rVV10": [-17.9, -15.5, -13.8], "rev-vdW-DF2": [-20.0, -17.2, -15.3], "optB88-vdW": [-16.8, -14.6, -13.1], "spread": [3.2, 2.6, 2.2]}}]}}, "on_the_layer_with_one_molecule_missing": {"the_layer_alone": {"room_above_the_roomiest_site_Å": 4.4, "work_function_eV": 3.78, "dipole_e_Å": 1.03}, "binding": {"doubts": ["Some of these results are doubtful; see the notes after them."], "value": {"quantity": "adsorption energy of the whole precursor, which is negative where it binds", "eV": {"r²SCAN+rVV10": -1.33, "optB88-vdW": -1.2, "rev-vdW-DF2": -1.1}, "agreement": "The slab's 3 methods with dispersion agree on the sign, and span 0.23 eV, or 17% of r²SCAN+rVV10's value."}, "held_by": "bonding of its C to the face's W", "shortest_distances_Å": {"its C to the face's W": 2.29}, "height_of_its_Hf_above_the_undisturbed_layer's_highest_heavy_atom_Å": 2.5, "bader_charge_of_the_bound_molecule_e": -0.53, "notes_on_the_results": {"doubts": ["The search met a form of the layer that lies 0.28 eV below the one that it was given, and its energies count from that.", "The search moved inhibitors by up to 1.6 Å across the face, and the energies include that. No barrier to those moves was calculated, so the layer may block more than this shows."]}}, "reactions": [{"sort": "scission of one of its C–H bonds", "equation": "HfCp(NMe₂)₃ → C₁₁H₂₂HfN₃* + H*, by C–H scission", "outcome": "DFT converged a saddle.", "doubts": ["Some of these results are doubtful; see the notes after them."], "values": [{"quantity": "energy of the saddle, from the layer and the gas apart", "eV": {"r²SCAN+rVV10": -0.69, "optB88-vdW": -0.43, "rev-vdW-DF2": -0.4}, "agreement": "The slab's 3 methods with dispersion agree on the sign, and span 0.29 eV, or 42% of r²SCAN+rVV10's value."}, {"quantity": "barrier, from the bound precursor to the saddle", "eV": {"r²SCAN+rVV10": 0.64, "optB88-vdW": 0.77, "rev-vdW-DF2": 0.69}, "agreement": "The slab's 3 methods with dispersion span 0.13 eV, or 20% of r²SCAN+rVV10's value."}, {"quantity": "that top less the same reaction's on the clean face, each from its own reactants apart, in its own cell and at its own best site, which needn't be the same one", "eV": {"r²SCAN+rVV10": 3.26, "optB88-vdW": 2.54, "rev-vdW-DF2": 2.93}, "agreement": "The slab's 3 methods with dispersion agree on the sign, and span 0.72 eV, or 22% of r²SCAN+rVV10's value."}, {"quantity": "reaction energy with all the products on the surface, from the layer and the gas apart", "eV": {"r²SCAN+rVV10": -2.02, "optB88-vdW": -1.67, "rev-vdW-DF2": -1.62}, "agreement": "The slab's 3 methods with dispersion agree on the sign, and span 0.40 eV, or 20% of r²SCAN+rVV10's value."}], "states": [{"state": "the reaction's top", "energy_eV": -0.69, "lengths_Å": {"C107–H112": 1.44, "H112–W82": 1.84, "C107–W82": 2.25}, "height_of_its_Hf_above_the_undisturbed_layer's_highest_heavy_atom_Å": 2.2, "bonded_neighbours_Å": {"W82": "H112 1.84, C107 2.25, 10 W at 2.71 to 3.18", "C107": "C111 1.45, C108 1.48, W82 2.25, W81 2.43, Hf106 2.80", "H112": "W82 1.84"}, "bader_charges_e": {"W82": 0.26, "C107": -0.43, "H112": -0.1}, "work_function_eV": 3.28, "dipole_e_Å": 1.45}, {"state": "the products on the surface", "energy_eV": -2.02, "lengths_Å": {"C107–H112": 3.28, "H112–W82": 1.98, "C107–W82": 2.2}, "height_of_its_Hf_above_the_undisturbed_layer's_highest_heavy_atom_Å": 1.8, "bonded_neighbours_Å": {"W82": "H112 1.98, C107 2.20, 10 W at 2.74 to 3.21", "C107": "C111 1.50, C108 1.51, W82 2.20, W81 2.37, W64 2.55, Hf106 2.47", "H112": "W66 1.90, W82 1.98, W78 2.06"}, "bader_charges_e": {"W82": 0.45, "C107": -0.7, "H112": -0.48}, "work_function_eV": 3.47, "dipole_e_Å": 1.3}], "positions_Å": {"the reaction's top": "W64 2.33 3.84 12.61; W81 -0.16 2.73 12.72; W82 -0.38 5.43 12.69; Hf106 0.76 4.71 17.21; C107 -0.18 4.27 14.61; C108 1.00 3.39 14.71; C109 0.79 2.50 15.85; C110 -0.47 2.77 16.38; C111 -1.03 3.91 15.72; H112 0.41 5.56 14.35; H113 2.03 3.88 14.61; H114 1.45 1.70 16.17; H115 -0.95 2.23 17.18; H116 -2.01 4.30 15.92; C117 3.86 3.90 17.01; N118 2.74 4.49 17.70; C119 3.17 4.92 19.02; H120 4.72 4.60 16.97; H121 4.21 2.99 17.50; H122 3.61 3.65 15.98; H123 2.34 5.34 19.60; H124 3.59 4.09 19.60; H125 3.96 5.69 18.95; C126 -1.01 5.42 19.72; N127 -0.10 4.53 19.02; C128 0.18 3.34 19.79; H129 -1.19 6.32 19.12; H130 -1.98 4.94 19.91; H131 -0.60 5.72 20.69; H132 0.62 3.58 20.76; H133 -0.73 2.74 19.98; H134 0.89 2.69 19.26; C135 -0.69 7.33 16.20; N136 0.39 6.69 16.89; C137 1.28 7.66 17.52; H138 -0.34 7.91 15.32; H139 -1.42 6.61 15.83; H140 -1.21 8.05 16.86; H141 2.08 7.16 18.06; H142 0.72 8.29 18.23; H143 1.74 8.32 16.78"}, "notes_on_the_results": {"doubts": ["Its saddle wasn't followed down to the reactants and the products.", "The search met a form of the layer that lies 0.28 eV below the one that it was given, and its energies count from that.", "The search moved inhibitors by up to 1.7 Å across the face, and the energies include that. No barrier to those moves was calculated, so the layer may block more than this shows."]}}], "not_searched": ["No further reaction was searched, since in the learned potential the precursor reacts freely with the face itself."], "rates": {"celsius": [150, 250, 350], "gas_pressure_Pa": 10, "log10_collisions_with_a_site_per_second": [4.1, 4.1, 4.0], "the_whole_molecule": {"vibrations": "estimated", "entropy_of_adsorption_J_per_mol_K_at_250_C_and_1_bar": -230, "desorption": {"log10_prefactor_per_second_at_250_C": 19.9, "arrhenius_activation_energy_eV_at_250_C": {"r²SCAN+rVV10": 1.37, "rev-vdW-DF2": 1.13, "optB88-vdW": 1.23}, "log10_rate_constant_per_second": {"r²SCAN+rVV10": [3.6, 6.7, 8.8], "rev-vdW-DF2": [6.4, 9.0, 10.7], "optB88-vdW": [5.2, 8.0, 9.9], "spread": [2.8, 2.3, 1.9]}}, "log10_share_of_sites_taken_if_it_did_not_react": {"r²SCAN+rVV10": [-0.1, -2.6, -4.8], "rev-vdW-DF2": [-2.2, -4.9, -6.7], "optB88-vdW": [-1.1, -3.9, -5.9], "spread": [2.1, 2.3, 1.9]}}, "reactions": [{"equation": "HfCp(NMe₂)₃ → C₁₁H₂₂HfN₃* + H*, by C–H scission", "note": "By r²SCAN+rVV10 at 350 °C its H could return within a second, so its rate holds only if that H is carried off.", "vibrations": "estimated", "over_its_transition_state_from_the_bound_molecule": {"log10_prefactor_per_second_at_250_C": 13.1, "arrhenius_activation_energy_eV_at_250_C": {"r²SCAN+rVV10": 0.6, "rev-vdW-DF2": 0.65, "optB88-vdW": 0.73}, "log10_rate_constant_per_second": {"r²SCAN+rVV10": [5.9, 7.2, 8.2], "rev-vdW-DF2": [5.3, 6.8, 7.8], "optB88-vdW": [4.4, 6.1, 7.2], "spread": [1.5, 1.1, 1.0]}}, "log10_reverse_rate_constant_per_second": {"r²SCAN+rVV10": [-2.3, 0.8, 3.0], "rev-vdW-DF2": [-0.9, 2.0, 3.9], "optB88-vdW": [-1.2, 1.7, 3.7], "spread": [1.4, 1.2, 0.9]}, "log10_chance_that_a_colliding_molecule_reacts_before_it_leaves": {"r²SCAN+rVV10": [0.0, -0.1, -0.7], "rev-vdW-DF2": [-1.1, -2.2, -2.9], "optB88-vdW": [-0.8, -1.9, -2.7], "spread": [1.1, 2.1, 2.2]}, "log10_rate_per_site_per_second": {"r²SCAN+rVV10": [4.1, 4.0, 3.3], "rev-vdW-DF2": [3.0, 1.9, 1.1], "optB88-vdW": [3.3, 2.1, 1.3], "spread": [1.1, 2.1, 2.2]}}]}}, "run_times": ["annealing of the layer with the learned potential PET-MAD and D3(BJ), 2 runs (105 to 112 atoms): 250 to 408 s each on 16 vCPUs (Intel Xeon).", "search for the precursor's poses on the layer with the learned potential PET-MAD and D3(BJ), 2 runs (143 to 150 atoms): 732 to 1,078 s each on 16 vCPUs (AMD EPYC).", "search for the precursor's reaction in the layer with the learned potential PET-MAD and D3(BJ), 4 runs (143 to 150 atoms): 1,344 to 3,937 s each on 16 vCPUs (AMD EPYC, Intel Xeon).", "r²SCAN+rVV10 relaxation of a molecule in the DFT code, with the learned potential PET-MAD choosing the steps, 2 runs (30 to 38 atoms): 52 to 99 s each on 16 vCPUs (AMD EPYC).", "r²SCAN+rVV10 single point of a molecule in the DFT code, with a search for lower electronic states, 2 runs (30 to 38 atoms): 65 to 208 s each on 16 vCPUs (AMD EPYC, Intel Xeon).", "r²SCAN+rVV10 relaxation, with the learned potential PET-MAD choosing the steps, 19 runs (105 to 150 atoms): 79 to 994 s each on 16 vCPUs (AMD EPYC, Intel Xeon).", "anneals by molecular dynamics, and relaxations with a learned potential, and not DFT, 9 runs (143 to 150 atoms): 137 to 199 s each on one shared H100.", "r²SCAN+rVV10 single point, with a search for lower electronic states, 13 runs (105 to 150 atoms): 1,008 to 4,524 s each on 16 vCPUs (AMD EPYC, Intel Xeon).", "r²SCAN+rVV10 search for a saddle in the DFT code, with the learned potential PET-MAD choosing the steps, 6 runs (143 to 150 atoms): 367 to 4,001 s each on 16 vCPUs (AMD EPYC, Intel Xeon).", "rev-vdW-DF2 single point, with a search for lower electronic states, 13 runs (105 to 150 atoms): 426 to 1,979 s each on 16 vCPUs (AMD EPYC, Intel Xeon).", "optB88-vdW single point, with a search for lower electronic states, 13 runs (105 to 150 atoms): 420 to 2,711 s each on 16 vCPUs (AMD EPYC, Intel Xeon).", "rev-vdW-DF2 single point of a molecule in the DFT code, with a search for lower electronic states, 2 runs (30 to 38 atoms): 35 to 40 s each on 16 vCPUs (AMD EPYC).", "optB88-vdW single point of a molecule in the DFT code, with a search for lower electronic states, 2 runs (30 to 38 atoms): 25 to 75 s each on 16 vCPUs (AMD EPYC, Intel Xeon)."]}